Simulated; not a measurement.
{"subject": "Zn₂SnO₄ with W on 12.5% of the Zn sites (3.1×10²¹ cm⁻³)", "series": ["Dopants on 12.5% of the Zn sites of Zn₂SnO₄ (3.1×10²¹ cm⁻³)", "W on Zn in Zn₂SnO₄"], "host": {"name": "Zn₂SnO₄", "space_group": "P4_122", "conventional_vectors_ang": {"a": [6.133, 0.0, 0.0], "b": [0.0, 6.133, 0.0], "c": [0.0, 0.0, 8.615]}, "about": "Its lattice was relaxed beforehand in our DFT code, with r²SCAN. It's an inverse spinel with its octahedral Zn and Sn ordered.", "conduction_edge_at": "Γ", "valence_edge_at": "0.56 of the way from Γ to Z"}, "cell": {"about": "One neutral dopant in a periodic cell with the undoped lattice, so the dopants form an ordered array, all of them substitutional, with no pairs, clusters or compensating defects. It doesn't show whether so much can be dissolved, or how much of it would be active in a real sample. In particular, one neutral dopant can't form a negative DX centre by taking another's electron.", "formula": "Zn7Sn4O16W", "nearest_dopants_apart_ang": 6.1, "vectors_ang": [[6.133, 0.0, 0.0], [0.0, 6.133, 0.0], [0.0, 0.0, 8.615]]}, "structure": {"method": "r²SCAN in VASP 6.6.1 (our patched build), on a k-mesh of 4×4×4, shifted off Γ, with our own optimiser. PBEsol first relaxed 9 starts with no symmetry in a cell of 56 atoms: the dopant on each of the 2 distinct sites, and on the best one or two, with its neighbours moved out or in, with a bond broken in either of two ways, and shaken. r²SCAN then relaxed the lowest few there, each with the symmetry that it nearly had, and the best once more with no symmetry and a bond stretched. That search was repeated in a cell of 28 atoms, where free electrons cost more, and its best form, if new, was tried too. The lowest, and up to five others that might be lower at this concentration, were then relaxed in this cell. A form with less symmetry is taken only if it's lower by about 0.03 eV. In r²SCAN, a dopant whose valence differs from the replaced atom's began with a moment, and unless one is given lost it, or was lower without it. A hybrid's own relaxation, which wasn't run, might trap a carrier that this leaves free.", "known_error": "The search can miss a lower form for a dopant with two or more spare electrons. ", "site": "Zn 4a, beside 6 O", "point_group": "2", "keeps_the_site's_symmetry": true, "dopant's_move_ang": 0.06, "bonds_ang": ["O 2.101", "O 2.101", "O 2.117", "O 2.117", "O 2.143", "O 2.143"], "moment_bohr_magnetons": 3.0, "the_replaced_atom's_bonds_ang": ["O 2.049", "O 2.049", "O 2.109", "O 2.109", "O 2.211", "O 2.211"], "atoms_near_the_dopant_ang": ["W 0.000 0.000 0.000", "O -1.545 -1.422 0.059", "O 1.545 -1.422 -0.059", "O 0.064 0.109 -2.113", "O -0.064 0.109 2.113", "O 1.558 1.469 -0.081", "O -1.558 1.469 0.081", "Zn -1.410 -1.456 2.197", "Zn 1.410 -1.456 -2.197"], "other_forms": [{"energy_over_it_eV": 0.49, "site": "Zn 4a, beside 6 O", "point_group": "1", "keeps_the_site's_symmetry": false, "dopant's_move_ang": 0.31, "bonds_ang": ["O 1.810", "O 2.113", "O 2.114", "O 2.116", "O 2.234", "O 2.397"]}]}, "lattice_strain": {"method": "r²SCAN in VASP 6.6.1 (our patched build): the doped cell's stress, less the undoped cell's and corrected for the plane waves' cutoff and the forces left on its atoms, over the host's stiffness. This is the strain that would free the cell, to first order, averaged over the dopant's orientations. It includes the free carriers' own effect. The bands below are at the undoped lattice, and the gap's further change is the undoped host's under this strain, in r²SCAN.", "known_error": "Against measured lattices, for 17 dopants in Si, Ge, diamond, GaAs, GaSb and two oxides, the median error in the strain over the dopants' density was 0.25 Å³, or 9%, with every sign right, which passed our check. In those oxides, Nb's in SrTiO₃ was 1% too large, and Sn's in In₂O₃ 37% too small. It has no layered host.", "mean_linear_strain_percent": 1.121, "by_axis_percent": {"across c": 1.045, "along c": 1.274}, "linear_strain_over_the_dopants'_density_ang3": 3.63, "gap's_further_change_eV": -0.144}, "bands": {"method": "Each method is a self-consistent run in VASP 6.6.1 (our patched build) on the structure above, with a Gaussian smearing of 0.08 eV and no spin–orbit coupling. Our own script unfolds its orbitals by projecting them on the host's Bloch states. A doped cell's band edge is where most of the weight of the host's edge state has gone, so the dopant's own states may lie in the gap beyond it. Where the dopant splits degenerate states, an edge or valley is the mean of those that fold onto one k-point of the cell. Changes are from the same cell with no dopant, and an edge's own shift is against the mean potential at the cores of the host's atoms beyond the dopant's neighbours. A share on an atom is that of the weight within all the atoms' spheres. Carriers count as free where over half of their orbital (or 35%, if that gives a whole number of them) lies on the host's few states nearest the edge, or nearly all on its nearest dozen, and the edge itself holds some. Two filled orbitals that share one such state evenly count as one. The plane waves reach 430 eV, with the PAW files O_GW, Sn_d, W_sv and Zn_GW. The undoped host's Fermi surface for that many carriers comes from fine k-meshes of its primitive cell, in the same method, at 0 K, and gives the rigid bands' values. The unfolded band's shift and slope at one pair of k-points then give the values with the dopant, and those with the same carriers in a uniform background in its place. Those points lie away from the array's Bragg planes, on HSE06's surface for the nearest of 0.5, 1, 2 or 3 carriers in the cell. An ordered array also slows an orbital just by mixing in the host's states that it folds nearby, as a random alloy wouldn't. So the slope is divided by that which the same mixture of up to 14 of the nearest would have in the rigid bands. The Fermi level and the edges keep the array's repulsion between those states, except among nearly level ones, whose mean is taken. The optical mass is ne²/ε₀ωp², with ωp unscreened, so a measured plasma edge lies lower by about √ε∞. It has no enhancement by phonons. None of these functionals has the carriers' dynamical screening, which narrows a real doped crystal's gap, and only the hybrid has part of their exchange. The absorption edge is the lowest vertical transition that the carriers don't block, whether or not it's allowed, with no excitons or band tails. The band that holds no carriers is taken to shift as its edge does. Levels are from the doped cell's valence edge, and their ranges are over the k-points that were run. The dopant's own are the states with over a quarter of their weight on it, within the energies that were looked at. For these levels, an edge that isn't well defined is taken as the undoped cell's, aligned by the potential at the cores, or, in a cell with no free carriers or partly filled band, as its lowest empty level, if that is higher.", "known_error": "The masses missed our check against measured plasma energies: for 10 pairs of host and dopant, HSE06's median error was 32%, and the meta-GGAs' 19 to 34%. In HSE06, Mo in In₂O₃ got no mass, and counts as a miss. P in Ge was within 1%, Sn in In₂O₃ about 10% too light, C in GaAs 45% too heavy, and Nb in SrTiO₃ 65% too light. Two labs' masses for Al in ZnO themselves differ by a factor of 1.8. The rise of the absorption edge, or of the Fermi level over the valence edge, missed our check: for 10 donors in oxides and GaN, HSE06's was always above the measured one, by a median of 0.24 eV, or 82%, and the meta-GGAs' by 0.23 to 0.29 eV. It had the right order in 39 of the 41 pairs of one lab's samples that differ by over 0.05 eV. The gap's narrowing by carriers missed our check: for Si in β-Ga₂O₃ and Zn in GaAs, HSE06 gave only about 12% of that inferred from measurements, and the meta-GGAs about 5%. Which of a dopant's carriers are bound, and its own levels, weren't checked against measurements, and one dopant in a cell can't be a mixture of charge states. Mo on 6.25% of In₂O₃'s In sites has no free electrons here in HSE06, though measured Mo-doped films have 2 to 5×10²⁰ cm⁻³. In our tests on F in ZnO and Al in Si, a cutoff of 620 eV with finer grids moved the meta-GGAs' change of gap, Fermi level and mass by at most 1%. For Al in 54 atoms of Si, a finer k-mesh moved HSE06's by 3%, 1% and under 1%. The array's shape matters. For 147 dopants in two shapes of cell, scaled to one concentration, r²SCAN's change of gap differed by a median of 0.012 eV (28% of it), and for one in ten by over 0.04 eV, or more than its own size. Between two shapes of cell, for 120 donors and acceptors in r²SCAN, the dopant's effect on the Fermi level differed by a median of 0.006 eV (2% of its depth), and for one in ten by over 0.04 eV (9%). Its effect on the mass differed by under 4% of the mass for nine in ten. ", "HSE06, a screened hybrid": {"k_mesh": "3×3×3, through Γ", "spin": "It was started with a moment, and the array's moments are all parallel. An edge's level is the two spins' mean.", "outcome": "Each dopant gives 1 free electron to the host's conduction band, or 3.1×10²¹ cm⁻³.", "moment_bohr_magnetons": {"cell": 2.98, "in_the_dopant's_sphere": 2.33, "in_its_neighbours'": 0.12}, "undoped_gap_eV": 3.228, "conduction_edge": {"shift_eV": -0.314, "weight_kept_percent": 50, "on_the_dopant_percent": 22.0, "split_in_the_majority_spin_between": [{"shift_eV": -0.853, "weight_percent": 7}, {"shift_eV": -0.37, "weight_percent": 41}, {"shift_eV": -0.317, "weight_percent": 50}], "minority_spin_over_majority_eV": 0.006}, "valence_edge": {"note": "It isn't well defined, since the dopant spreads its weight over levels that lie well apart.", "split_in_the_majority_spin_between": [{"shift_eV": -0.202, "weight_percent": 24}, {"shift_eV": -0.153, "weight_percent": 24}, {"shift_eV": 0.017, "weight_percent": 23}, {"shift_eV": 9.481, "weight_percent": 7}]}, "free_electrons": {"with_the_dopant": {"fermi_level_above_the_conduction_edge_eV": 1.909, "optical_mass_in_electron_masses": 0.58, "unscreened_plasma_energy_eV": 2.71}, "undoped_in_a_uniform_background": {"gap_change_eV": -0.291, "fermi_level_above_the_conduction_edge_eV": 2.056, "absorption_edge's_rise_eV": 1.761, "optical_mass_in_electron_masses": 0.533, "unscreened_plasma_energy_eV": 2.83}, "undoped_with_rigid_bands": {"fermi_level_above_the_conduction_edge_eV": 1.938, "absorption_edge's_rise_eV": 1.935, "optical_mass_in_electron_masses": 0.56, "optical_mass_by_axis": {"across c": 0.571, "along c": 0.54}, "unscreened_plasma_energy_eV": 2.76, "states_at_the_fermi_level_per_eV_cm3": 3.4e+21}}, "band_at_the_fermi_surface": {"slope_over_the_undoped_band's": 0.97, "with_only_the_seven_nearest_put_down_to_the_array": 0.97, "with_the_array's_own_slowing": 0.96, "weight_kept_percent": 96, "on_the_dopant_percent": 2.1, "mostly_in_its_shell": "d", "on_the_replaced_atom_when_undoped_percent": 1.8}, "impurity_bands_in_the_gap": [{"spin": "majority", "mean_eV": 2.64, "range_eV": [2.37, 2.79], "filled_percent": 100, "on_the_dopant_percent": 78, "on_its_neighbours_percent": 11, "can_hold_electrons": 1}], "dopant's_own_levels": [{"shell": "d", "lies": "in the gap", "spin": "majority", "mean_eV": 2.84, "range_eV": [2.37, 3.04], "filled_percent": 100, "on_the_dopant_percent": 78}], "energies_looked_at_eV": [-1.2, 6.4], "notes": ["The dopant's effect on the Fermi level's depth is uncertain. Against the uniform background it's -0.15 eV by the sampled k-points, but -0.09 eV by the two cells' own k-meshes, of a depth of 1.91 eV."]}, "r²SCAN, a meta-GGA": {"k_mesh": "6×6×6, shifted off Γ", "spin": "It was started with a moment, and the array's moments are all parallel. An edge's level is the two spins' mean.", "outcome": "Each dopant gives 1 free electron to the host's conduction band, or 3.1×10²¹ cm⁻³.", "moment_bohr_magnetons": {"cell": 3.0, "in_the_dopant's_sphere": 2.28, "in_its_neighbours'": 0.16}, "undoped_gap_eV": 2.006, "conduction_edge": {"shift_eV": -0.123, "weight_kept_percent": 84, "on_the_dopant_percent": 8.2, "split_in_the_majority_spin_between": [{"shift_eV": -0.193, "weight_percent": 84}, {"shift_eV": 0.165, "weight_percent": 14}], "minority_spin_over_majority_eV": 0.14}, "valence_edge": {"note": "It isn't well defined, since the dopant spreads its weight over levels that lie well apart.", "split_in_the_majority_spin_between": [{"shift_eV": -0.19, "weight_percent": 24}, {"shift_eV": -0.148, "weight_percent": 24}, {"shift_eV": 0.023, "weight_percent": 25}, {"shift_eV": 7.886, "weight_percent": 7}]}, "free_electrons": {"with_the_dopant": {"fermi_level_above_the_conduction_edge_eV": 1.848, "optical_mass_in_electron_masses": 0.635, "unscreened_plasma_energy_eV": 2.59}, "undoped_in_a_uniform_background": {"gap_change_eV": -0.042, "fermi_level_above_the_conduction_edge_eV": 1.935, "absorption_edge's_rise_eV": 1.885, "optical_mass_in_electron_masses": 0.578, "unscreened_plasma_energy_eV": 2.71}, "undoped_with_rigid_bands": {"fermi_level_above_the_conduction_edge_eV": 1.912, "absorption_edge's_rise_eV": 1.904, "optical_mass_in_electron_masses": 0.584, "optical_mass_by_axis": {"across c": 0.594, "along c": 0.564}, "unscreened_plasma_energy_eV": 2.7, "states_at_the_fermi_level_per_eV_cm3": 3.6e+21}, "rigid_bands'_change_with_spin_orbit_coupling": {"fermi_level's_depth_eV": -0.001, "optical_mass_percent": 0}}, "band_at_the_fermi_surface": {"slope_over_the_undoped_band's": 0.92, "with_only_the_seven_nearest_put_down_to_the_array": 0.92, "with_the_array's_own_slowing": 0.91, "weight_kept_percent": 95, "on_the_dopant_percent": 2.5, "mostly_in_its_shell": "d", "on_the_replaced_atom_when_undoped_percent": 1.9}, "dopant's_own_levels": [{"shell": "d", "lies": "in the conduction band", "spin": "majority", "mean_eV": 2.55, "range_eV": [2.01, 2.82], "filled_percent": 100, "on_the_dopant_percent": 76}, {"shell": "d", "lies": "in the conduction band", "spin": "minority", "mean_eV": 5.27, "range_eV": [4.49, 5.84], "filled_percent": 0, "on_the_dopant_percent": 54}], "energies_looked_at_eV": [-1.1, 5.4], "notes": ["The dopant's effect on the Fermi level's depth is uncertain, as another method's note shows."]}, "TASK, a meta-GGA made for band gaps": {"k_mesh": "6×6×6, shifted off Γ", "spin": "It was started with a moment, and the array's moments are all parallel. An edge's level is the two spins' mean.", "outcome": "Each dopant gives 1 free electron to the host's conduction band, or 3.1×10²¹ cm⁻³.", "moment_bohr_magnetons": {"cell": 3.03, "in_the_dopant's_sphere": 2.39, "in_its_neighbours'": 0.04}, "undoped_gap_eV": 2.893, "conduction_edge": {"shift_eV": -0.171, "weight_kept_percent": 64, "on_the_dopant_percent": 17.0, "minority_spin_over_majority_eV": 0.103}, "valence_edge": {"note": "It isn't well defined, since the dopant spreads its weight over levels that lie well apart.", "split_in_the_minority_spin_between": [{"shift_eV": -0.123, "weight_percent": 48}, {"shift_eV": 0.017, "weight_percent": 26}]}, "free_electrons": {"with_the_dopant": {"fermi_level_above_the_conduction_edge_eV": 1.704, "optical_mass_in_electron_masses": 0.662, "unscreened_plasma_energy_eV": 2.54}, "undoped_in_a_uniform_background": {"gap_change_eV": -0.104, "fermi_level_above_the_conduction_edge_eV": 1.843, "absorption_edge's_rise_eV": 1.728, "optical_mass_in_electron_masses": 0.598, "unscreened_plasma_energy_eV": 2.67}, "undoped_with_rigid_bands": {"fermi_level_above_the_conduction_edge_eV": 1.801, "absorption_edge's_rise_eV": 1.791, "optical_mass_in_electron_masses": 0.612, "optical_mass_by_axis": {"across c": 0.628, "along c": 0.583}, "unscreened_plasma_energy_eV": 2.64, "states_at_the_fermi_level_per_eV_cm3": 3.8e+21}}, "band_at_the_fermi_surface": {"slope_over_the_undoped_band's": 0.93, "with_only_the_seven_nearest_put_down_to_the_array": 0.93, "with_the_array's_own_slowing": 0.92, "weight_kept_percent": 95, "on_the_dopant_percent": 2.3, "mostly_in_its_shell": "d", "on_the_replaced_atom_when_undoped_percent": 1.6}, "impurity_bands_in_the_gap": [{"spin": "majority", "mean_eV": 2.38, "range_eV": [2.13, 2.56], "filled_percent": 100, "on_the_dopant_percent": 78, "on_its_neighbours_percent": 11, "can_hold_electrons": 1}], "dopant's_own_levels": [{"shell": "d", "lies": "in the gap", "spin": "majority", "mean_eV": 2.59, "range_eV": [2.17, 2.81], "filled_percent": 100, "on_the_dopant_percent": 78}, {"shell": "d", "lies": "in the conduction band", "spin": "minority", "mean_eV": 6.11, "range_eV": [5.28, 6.65], "filled_percent": 0, "on_the_dopant_percent": 55}], "energies_looked_at_eV": [-1.2, 6.2], "notes": ["The dopant's effect on the Fermi level's depth is uncertain, as another method's note shows."]}, "LAK, a meta-GGA made for gaps and bonding": {"k_mesh": "6×6×6, shifted off Γ", "spin": "It was started with a moment, and the array's moments are all parallel. An edge's level is the two spins' mean.", "outcome": "Each dopant gives 1 free electron to the host's conduction band, or 3.1×10²¹ cm⁻³.", "moment_bohr_magnetons": {"cell": 3.02, "in_the_dopant's_sphere": 2.32, "in_its_neighbours'": 0.17}, "undoped_gap_eV": 2.266, "conduction_edge": {"shift_eV": -0.049, "weight_kept_percent": 66, "on_the_dopant_percent": 18.0, "split_in_the_majority_spin_between": [{"shift_eV": -0.284, "weight_percent": 32}, {"shift_eV": -0.069, "weight_percent": 66}], "minority_spin_over_majority_eV": 0.041}, "valence_edge": {"note": "It isn't well defined, since the dopant spreads its weight over levels that lie well apart.", "split_in_the_majority_spin_between": [{"shift_eV": -0.188, "weight_percent": 24}, {"shift_eV": -0.145, "weight_percent": 23}, {"shift_eV": 0.027, "weight_percent": 25}]}, "free_electrons": {"with_the_dopant": {"fermi_level_above_the_conduction_edge_eV": 1.774, "optical_mass_in_electron_masses": 0.619, "unscreened_plasma_energy_eV": 2.62}, "undoped_in_a_uniform_background": {"gap_change_eV": -0.02, "fermi_level_above_the_conduction_edge_eV": 1.916, "absorption_edge's_rise_eV": 1.891, "optical_mass_in_electron_masses": 0.564, "unscreened_plasma_energy_eV": 2.75}, "undoped_with_rigid_bands": {"fermi_level_above_the_conduction_edge_eV": 1.902, "absorption_edge's_rise_eV": 1.896, "optical_mass_in_electron_masses": 0.568, "optical_mass_by_axis": {"across c": 0.577, "along c": 0.55}, "unscreened_plasma_energy_eV": 2.74, "states_at_the_fermi_level_per_eV_cm3": 3.5e+21}}, "band_at_the_fermi_surface": {"slope_over_the_undoped_band's": 0.92, "with_only_the_seven_nearest_put_down_to_the_array": 0.92, "with_the_array's_own_slowing": 0.92, "weight_kept_percent": 96, "on_the_dopant_percent": 2.3, "mostly_in_its_shell": "d", "on_the_replaced_atom_when_undoped_percent": 2.0}, "dopant's_own_levels": [{"shell": "d", "lies": "in the conduction band", "spin": "majority", "mean_eV": 2.47, "range_eV": [2.05, 2.78], "filled_percent": 100, "on_the_dopant_percent": 78}], "energies_looked_at_eV": [-1.1, 5.7], "notes": ["The dopant's effect on the Fermi level's depth is uncertain, as another method's note shows."]}, "agreement": "The methods agree on the number of free carriers. Against the rigid bands', the optical mass changes by no more than 8% in HSE06, and rises in r²SCAN, TASK and LAK. That difference may be due to the correction for the array, rather than to the functionals."}, "run_times": ["PBEsol relaxation of a doped cell in VASP, 18 runs (28 to 56 atoms): 91 to 1,071 s each on 8 vCPUs (AMD EPYC, Intel Xeon).", "r²SCAN relaxation of a doped cell in VASP, 7 runs (28 to 56 atoms): 1,071 to 4,335 s each on 32 vCPUs (AMD EPYC, Intel Xeon).", "r²SCAN relaxation of a doped cell in VASP, 5 runs (28 atoms): 873 to 3,011 s each on 16 vCPUs (AMD EPYC, Intel Xeon).", "r²SCAN stress of the doped cell in VASP (28 atoms): 1,103 s on 32 vCPUs (AMD EPYC).", "r²SCAN stress of the undoped cell in VASP (28 atoms): 260 s on 16 vCPUs (Intel Xeon).", "r²SCAN bands of the doped cell in VASP (28 atoms): 975 s on 32 vCPUs (Intel Xeon).", "r²SCAN bands of the undoped cell in VASP (28 atoms): 406 s on 16 vCPUs (AMD EPYC).", "r²SCAN bands of the undoped cell with carriers in a uniform background in VASP (28 atoms): 432 s on 16 vCPUs (AMD EPYC).", "TASK bands of the doped cell in VASP (28 atoms): 983 s on 32 vCPUs (Intel Xeon).", "TASK bands of the undoped cell in VASP (28 atoms): 573 s on 16 vCPUs (Intel Xeon).", "TASK bands of the undoped cell with carriers in a uniform background in VASP (28 atoms): 384 s on 16 vCPUs (Intel Xeon).", "LAK bands of the doped cell in VASP (28 atoms): 790 s on 32 vCPUs (AMD EPYC).", "LAK bands of the undoped cell in VASP (28 atoms): 308 s on 16 vCPUs (Intel Xeon).", "LAK bands of the undoped cell with carriers in a uniform background in VASP (28 atoms): 329 s on 16 vCPUs (AMD EPYC).", "HSE06 bands of the doped cell in VASP (28 atoms): 4,562 s on 32 vCPUs (Intel Xeon).", "HSE06 bands of the undoped cell in VASP (28 atoms): 2,607 s on 32 vCPUs (AMD EPYC).", "HSE06 bands of the undoped cell with carriers in a uniform background in VASP (28 atoms): 3,022 s on 32 vCPUs (AMD EPYC)."]}